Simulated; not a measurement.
{"formula": "Ho6FeBi2", "space_group": "P-62m", "property": "magnetic moments under pressure", "method": {"name": "r²SCAN+rVV10, from cells of slightly less and more volume with the shape and atoms relaxed, at 0 K", "program": "our DFT code", "known_error": "In our tests of r²SCAN on three strongly magnetic metals, the net moment's fall with pressure was within 12% of the measured one in two of them, but three times too small in YFe₂, and in 29 crystals whose d ln m/d ln V was 1 or more, another meta-GGA found no magnetic order in half, and typically differed by a factor of two in the rest; none of those tests used our PAW files with 4f in the core."}, "notes": ["The values leave out spin–orbit coupling.", "The remaining notes are on the crystal's structure and ground state.", "Ho is calculated as trivalent, with its 4f electrons held in the core, so their moment and levels are left out. Its PAW file is pslibrary's, regenerated with an added f projector that was set by agreement with VASP.", "The ground state's values with spin–orbit coupling are our DFT code's without it, plus the changes that VASP finds in r²SCAN, since our DFT code can't add it with our PAW files that hold 4f electrons in the core.", "r²SCAN+rVV10 can give a metal moments that are too large, or that the real one lacks, and can choose the wrong order."], "structure": {"cell": {"a": 8.233, "c": 4.144}, "sites": [["Ho", "3f", 0.3959, 0, 0], ["Ho", "3g", 0.7665, 0, 0.5], ["Fe", "1a", 0, 0, 0], ["Bi", "2d", "1/3", "2/3", 0.5]], "relaxed_in": "r²SCAN+rVV10", "starting_structure": "a measured one from the Crystallography Open Database"}, "values": {"log_moment_slope_with_log_volume": 0.56, "hydrostatic_bulk_modulus_GPa": 62.1}, "ground_state": {"method": "r²SCAN+rVV10", "program": "our DFT code", "energy_above_hull_meV_per_atom": 0, "magnetic_order_without_4f_moments": "ferrimagnetic"}, "notes_on_the_results": {"notes": ["With 2% less and more volume (steps of 0.02 in ln V), and the shape and atoms relaxed, in the same magnetic order, the pressure changes by +1.29 and −1.19 GPa, which is a bulk modulus of 62.1 GPa. Each 1% of volume changes a by 0.29% and c by 0.43%.", "The integral of the spin density's size, which is 0.55 μB per atom, changes by −1.01% when squeezed and by +1.25% when stretched, so d ln m/d ln V is 0.56. The net moment changes by −0.048 and +0.030 μB per formula unit."]}, "run_times": {"this_property": ["Our DFT code, r²SCAN+rVV10 relaxation in a fixed cell, 5 runs (9 atoms, 432 k-points, spin-polarised): from 51 s (1 step) to 75 s (2 steps) on 16 vCPUs (AMD EPYC), summing to 5.4 min."]}}